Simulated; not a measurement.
{"subject": "A step of wet etching: the Si–N bond of Si(OH)₃–NHSiF₃, attacked in water by HF, with 3 further water molecules", "context": "The cluster is a free molecule that stands for one site of silicon nitride, with no lattice to hold it. The etchant is met in dilute HF. Clusters and etchants are crossed systematically, so this needn't be a workable etch, and one step's rate isn't a film's etch rate.", "cluster_smiles": "O[Si:1](O)(O)[NH:2][Si](F)(F)F", "etchant_smiles": "[FH:3]", "numbered_atoms": "1 is the centre, 2 leaves it, and 3 or an atom like it attacks. Protons on N, O, S and halogens are free to move, so the names are of the starting forms.", "total_charge": 0, "method": {"search": "A learned potential (OrbMol-v2), with a correction for the solvent that we fitted to DFT, searched at random for the complexes, intermediates and saddles, with protons passing directly or by way of the other molecules. It kept only paths on which the named etchant breaks the named bond, though a water may bind the centre too, and which leave the cluster's other bonds whole. So an attack by another of the molecules, on another bond or on a capping group may be faster. Most of that search ran on a quicker network that we taught to copy the potential, which then refined the lowest. All structures are closed shells, so no path by way of radicals, or of the solid's own electrons and holes, was searched.", "structures_and_vibrations": "B3LYP-D4 in PySCF, in a C-PCM continuum of water with SMD's radii (but at least 2 Å for metals), then converged the lowest candidates, followed each saddle downhill to both its ends by relaxations in short steps, and gave the vibrations, by differences of its forces. Its basis is def2-SVP on H to F, and def2-TZVP on heavier atoms without the main groups' f functions, with diffuse functions on N, chalcogens and halogens. Every structure, vibration and energy here is from DFT or beyond. ", "energies": "Final energies are single points by PySCF, in the def2-TZVPD basis with density fitting, in SMD's continuum of water at 25 °C, with SMD18's radii for Br and I and at least 2 Å for each metal. Elements past Kr have def2's scalar-relativistic core potentials, and there is no other relativity, no spin–orbit coupling and no counterpoise correction. The second continuum is C-PCM, with 1.2 times the van der Waals radii (1.32 Å for H, and at least 2.4 Å for metals) and no surface tensions. The values in a vacuum are on the same structures. There most ions with two or more negative charges don't bind their last electrons, which only the basis holds in. CCSD(T) is a composite estimate of its basis limit in a vacuum, with ωB97M-V's solvation energy added: Hartree–Fock in quadruple zeta, MP2's correlation extrapolated from triple and quadruple zeta (both by PySCF), and Psi4's DLPNO-CCSD(T) less its local MP2 in triple zeta, with its normal cut-offs, but for a tight one on pairs and looser ones on triples. The bases are jun-cc-pV(n+d)Z for H, B to F and Al to Cl, cc-pwCVnZ for the d block, and aug-cc-pwCVnZ less its highest diffuse shell for the heavier p block, with core potentials from Cu on. The d block's outer cores and the heavier p block's d shells are correlated, and other cores are frozen. On 14 small reactions of ours, the local approximation was 0.014 eV (0.6% of their mean size) from canonical CCSD(T) on average, and at most 0.04 eV (3%), and bound every complex a little too weakly.", "charges_and_bond_orders": "Charges, Wiberg's bond orders (both in intrinsic atomic orbitals) and frontier levels are ωB97M-V's in SMD. Atoms are numbered by their lines in that point's own structure, and angles are in degrees.", "free_energies": "A free energy adds to each method's energy the zero-point and thermal terms of a rigid rotor and harmonic oscillator, with Grimme's free-rotor entropy for soft modes, at 1 mol/L. Each state is the lowest arrangement that was found for it, with no symmetry number or entropy of conformers, so values are for one bond. Changes of conformer and of hydrogen bonds, the moves of protons away from an intermediate's centre or within the reactants' and products' complexes, and a metal's uptake of water are all taken to be fast.", "barriers_and_rates": "The barrier is the largest rise in free energy along the path, from the separate reactants, their complex, or any intermediate that is reached before that rise's top. B3LYP-D4, with estimated thermal terms, judges which minima off the path are so reached. But where such a minimum seemed deep enough to raise the barrier, and its way in lay within about 30 kJ/mol of that top, ωB97M-V at 25 °C settles it for all methods. Every method's barrier is along the path that is lowest by ωB97M-V, which needn't be its own lowest. Rates are Eyring's, with no tunnelling or recrossing. The continuum is that of pure water at 25 °C at every temperature, which is a rough stand-in for a hot or concentrated bath, and its own entropy is counted in the energy. Bringing molecules together costs a gas's entropy here, so a barrier from the separate reactants probably grows too fast with temperature, by roughly 15 kJ/mol in 100 K, and these rates give no reliable activation energy."}, "known_errors": "These calculations missed their check against measurements, in every method. On 31 measured rates of molecules in water, ωB97M-V's barriers are 13 kJ/mol (17%) off on average, which is over a hundredfold in rate. It orders 49 of 53 clearly different pairs of molecules' rates rightly, but its differences are about as far off as the measured ones are large. Against 19 etch rates of Si, Ge and their compounds, each taken as one site's barrier, it's 27 kJ/mol (30%) off, and orders only 16 of 21 clear pairs rightly, so it doesn't predict selectivities. Its 22 activation energies are 30 kJ/mol (51%) too low on average. No molecule tested an oxidation, fluoride's attack on Si, or any bond of Si or Ge but Si–O, and nothing tested HfO₂, ZrO₂, a low-k film or any III–V compound but AlN. For Si–N bonds, ωB97M-V's barriers are 38 kJ/mol (40%) too low on average against six etch rates of silicon nitride, and they wrongly make it faster than silica in dilute HF. In our own tests, three new searches in place of the one, with an earlier and less thorough way of following them up, moved 102 barriers by 4 kJ/mol (6%) on average, 13 of them by over 10, and by at most 26. Converging and vibrating the structures again in a triple-zeta basis on every atom moved 21 smaller cases' barriers by 1.2 kJ/mol (1.4%) on average, and by at most 4. The forces leave out the grid's response. Adding it, on a finer grid, moved 34 structures' free energies by 0.3 kJ/mol on average (0.4% of a typical barrier), and by at most 3.", "separate_reactants": {"about": "The zero of every level is the cluster alone at 1 mol/L, and the etchant together with its waters at 1 mol/L, each in the continuum.", "cluster": {"centre": "Si2", "centre's_charge": 1.94, "centre's_neighbours": [{"atoms": "Si2–N5", "group": "NH(Si), which leaves", "length_ang": 1.722, "bond_order": 0.71, "charge": -1.24, "hydrogen_bonds_accepted": 0}, {"atoms": "Si2–O1", "group": "OH", "length_ang": 1.631, "bond_order": 0.76, "charge": -0.91, "hydrogen_bonds_accepted": 0, "angle_from_the_leaving_atom": 108}, {"atoms": "Si2–O3", "group": "OH", "length_ang": 1.636, "bond_order": 0.76, "charge": -0.91, "hydrogen_bonds_accepted": 0, "angle_from_the_leaving_atom": 115}, {"atoms": "Si2–O4", "group": "OH", "length_ang": 1.636, "bond_order": 0.74, "charge": -0.91, "hydrogen_bonds_accepted": 0, "angle_from_the_leaving_atom": 101}], "highest_filled_eV": -10.99, "lowest_empty_eV": 0.519}, "etchant_with_its_waters": {"molecules": "HF + 3 H₂O", "highest_filled_eV": -11.694}}, "mechanism": "associative: the centre takes a new group, and the bond breaks afterwards", "lowest_path_found": [{"point": "the reactants' complex", "molecules": "Si₂H₄NO₃F₃ + HF + 3 H₂O", "free_energy_at_25_C_kJ_per_mol": {"ωB97M-V": 19.2, "PBE0-D3(BJ)": 12.4, "r²SCAN-D4": 11.6, "LC-ωPBE-D3(BJ)": 18.3, "ωB97M-V in C-PCM": 19.8}, "energy_without_thermal_terms_by_ωB97M-V_kJ_per_mol": -35.4, "centre": "Si2", "centre's_charge": 1.92, "centre's_neighbours": [{"atoms": "Si2–N5", "group": "NH(Si), which leaves", "length_ang": 1.728, "bond_order": 0.71, "charge": -1.24, "hydrogen_bonds_accepted": 0}, {"atoms": "Si2–O1", "group": "OH", "length_ang": 1.621, "bond_order": 0.79, "charge": -0.93, "hydrogen_bonds_accepted": 0, "angle_from_the_leaving_atom": 109}, {"atoms": "Si2–O3", "group": "OH", "length_ang": 1.626, "bond_order": 0.78, "charge": -0.93, "hydrogen_bonds_accepted": 0, "angle_from_the_leaving_atom": 103}, {"atoms": "Si2–O4", "group": "OH", "length_ang": 1.653, "bond_order": 0.71, "charge": -0.88, "hydrogen_bonds_accepted": 1, "angle_from_the_leaving_atom": 111}]}, {"point": "saddle 1", "what": "Between the two ends of its descents, Si2–F10 forms, H18 moves from F10 to O13 and H24 moves from O13 to O11.", "unstable_mode_per_cm": "158i", "that_mode_mostly_changes": ["Si2–F10", "F10–H18"], "free_energy_at_25_C_kJ_per_mol": {"ωB97M-V": 56.6, "PBE0-D3(BJ)": 58.4, "r²SCAN-D4": 48.8, "LC-ωPBE-D3(BJ)": 59.4, "ωB97M-V in C-PCM": 66.9}, "energy_without_thermal_terms_by_ωB97M-V_kJ_per_mol": -12.4, "centre": "Si2", "centre's_charge": 1.88, "centre's_neighbours": [{"atoms": "Si2–N5", "group": "NH(Si), which leaves", "length_ang": 1.762, "bond_order": 0.64, "charge": -1.23, "hydrogen_bonds_accepted": 0}, {"atoms": "Si2–O1", "group": "OH", "length_ang": 1.664, "bond_order": 0.7, "charge": -0.88, "hydrogen_bonds_accepted": 1, "angle_from_the_leaving_atom": 98}, {"atoms": "Si2–O3", "group": "OH", "length_ang": 1.648, "bond_order": 0.75, "charge": -0.91, "hydrogen_bonds_accepted": 0, "angle_from_the_leaving_atom": 101}, {"atoms": "Si2–O4", "group": "OH", "length_ang": 1.665, "bond_order": 0.69, "charge": -0.88, "hydrogen_bonds_accepted": 1, "angle_from_the_leaving_atom": 94}, {"atoms": "Si2–F10", "group": "F", "length_ang": 2.145, "bond_order": 0.24, "charge": -0.64, "hydrogen_bonds_accepted": 1, "angle_from_the_leaving_atom": 175}], "other_changing_bonds": [{"atoms": "F10–H18", "length_ang": 1.363, "bond_order": 0.24}, {"atoms": "O11–H24", "length_ang": 1.454, "bond_order": 0.24}, {"atoms": "O13–H18", "length_ang": 1.063, "bond_order": 0.59}, {"atoms": "O13–H24", "length_ang": 1.061, "bond_order": 0.59}]}, {"point": "intermediate 1", "what": "an adduct", "molecules": "Si₂H₄NO₃F₄⁻ + H₃O⁺ + 2 H₂O", "free_energy_at_25_C_kJ_per_mol": {"ωB97M-V": 20.1, "PBE0-D3(BJ)": 21.3, "r²SCAN-D4": 13.1, "LC-ωPBE-D3(BJ)": 21.8, "ωB97M-V in C-PCM": 30.2}, "energy_without_thermal_terms_by_ωB97M-V_kJ_per_mol": -48.7, "centre": "Si2", "centre's_charge": 1.89, "centre's_neighbours": [{"atoms": "Si2–N5", "group": "NH(Si), which leaves", "length_ang": 1.754, "bond_order": 0.67, "charge": -1.22, "hydrogen_bonds_accepted": 0}, {"atoms": "Si2–O1", "group": "OH", "length_ang": 1.692, "bond_order": 0.66, "charge": -0.89, "hydrogen_bonds_accepted": 1, "angle_from_the_leaving_atom": 119}, {"atoms": "Si2–O3", "group": "OH", "length_ang": 1.673, "bond_order": 0.72, "charge": -0.92, "hydrogen_bonds_accepted": 0, "angle_from_the_leaving_atom": 124}, {"atoms": "Si2–O4", "group": "OH", "length_ang": 1.765, "bond_order": 0.53, "charge": -0.85, "hydrogen_bonds_accepted": 1, "angle_from_the_leaving_atom": 90}, {"atoms": "Si2–F10", "group": "F", "length_ang": 1.767, "bond_order": 0.44, "charge": -0.64, "hydrogen_bonds_accepted": 0, "angle_from_the_leaving_atom": 86}]}, {"point": "saddle 2", "what": "Between the two ends of its descents, H24 moves from O13 to N5.", "unstable_mode_per_cm": "609i", "that_mode_mostly_changes": ["N5–H24", "O13–H24"], "free_energy_at_25_C_kJ_per_mol": {"ωB97M-V": 43.5, "PBE0-D3(BJ)": 39.7, "r²SCAN-D4": 30.3, "LC-ωPBE-D3(BJ)": 44.5, "ωB97M-V in C-PCM": 48.1}, "energy_without_thermal_terms_by_ωB97M-V_kJ_per_mol": -26.2, "centre": "Si2", "centre's_charge": 1.89, "centre's_neighbours": [{"atoms": "Si2–N5", "group": "NH(Si), which leaves", "length_ang": 1.924, "bond_order": 0.47, "charge": -1.13, "hydrogen_bonds_accepted": 1}, {"atoms": "Si2–O1", "group": "OH", "length_ang": 1.68, "bond_order": 0.68, "charge": -0.88, "hydrogen_bonds_accepted": 1, "angle_from_the_leaving_atom": 89}, {"atoms": "Si2–O3", "group": "OH", "length_ang": 1.674, "bond_order": 0.7, "charge": -0.91, "hydrogen_bonds_accepted": 0, "angle_from_the_leaving_atom": 88}, {"atoms": "Si2–O4", "group": "OH", "length_ang": 1.683, "bond_order": 0.68, "charge": -0.89, "hydrogen_bonds_accepted": 1, "angle_from_the_leaving_atom": 88}, {"atoms": "Si2–F10", "group": "F", "length_ang": 1.722, "bond_order": 0.5, "charge": -0.65, "hydrogen_bonds_accepted": 0, "angle_from_the_leaving_atom": 179}], "other_changing_bonds": [{"atoms": "N5–H24", "length_ang": 1.382, "bond_order": 0.35}, {"atoms": "O13–H24", "length_ang": 1.154, "bond_order": 0.49}]}, {"point": "intermediate 2", "what": "an adduct", "molecules": "Si₂H₅NO₃F₄ + 3 H₂O", "free_energy_at_25_C_kJ_per_mol": {"ωB97M-V": 8.6, "PBE0-D3(BJ)": 14.8, "r²SCAN-D4": 7.1, "LC-ωPBE-D3(BJ)": 15.5, "ωB97M-V in C-PCM": 10.2}, "energy_without_thermal_terms_by_ωB97M-V_kJ_per_mol": -62.5, "centre": "Si2", "centre's_charge": 1.93, "centre's_neighbours": [{"atoms": "Si2–N5", "group": "NH₂(Si), which leaves", "length_ang": 2.186, "bond_order": 0.28, "charge": -1.01, "hydrogen_bonds_accepted": 0}, {"atoms": "Si2–O1", "group": "OH", "length_ang": 1.667, "bond_order": 0.69, "charge": -0.89, "hydrogen_bonds_accepted": 1, "angle_from_the_leaving_atom": 82}, {"atoms": "Si2–O3", "group": "OH", "length_ang": 1.63, "bond_order": 0.78, "charge": -0.93, "hydrogen_bonds_accepted": 0, "angle_from_the_leaving_atom": 91}, {"atoms": "Si2–O4", "group": "OH", "length_ang": 1.662, "bond_order": 0.7, "charge": -0.9, "hydrogen_bonds_accepted": 0, "angle_from_the_leaving_atom": 80}, {"atoms": "Si2–F10", "group": "F", "length_ang": 1.668, "bond_order": 0.55, "charge": -0.63, "hydrogen_bonds_accepted": 0, "angle_from_the_leaving_atom": 174}]}, {"point": "saddle 3", "what": "Between the two ends of its descents, Si2–N5 breaks.", "unstable_mode_per_cm": "102i", "that_mode_mostly_changes": ["Si2–N5"], "free_energy_at_25_C_kJ_per_mol": {"ωB97M-V": 8.2, "PBE0-D3(BJ)": 15.1, "r²SCAN-D4": 7.1, "LC-ωPBE-D3(BJ)": 16.2, "ωB97M-V in C-PCM": 9.0}, "energy_without_thermal_terms_by_ωB97M-V_kJ_per_mol": -61.6, "note": "By ωB97M-V, with the thermal terms, it lies under a neighbouring minimum, and so is no barrier from that side.", "centre": "Si2", "centre's_charge": 1.94, "centre's_neighbours": [{"atoms": "Si2–N5", "group": "NH₂(Si), which leaves", "length_ang": 2.294, "bond_order": 0.23, "charge": -1.02, "hydrogen_bonds_accepted": 0}, {"atoms": "Si2–O1", "group": "OH", "length_ang": 1.662, "bond_order": 0.7, "charge": -0.89, "hydrogen_bonds_accepted": 1, "angle_from_the_leaving_atom": 81}, {"atoms": "Si2–O3", "group": "OH", "length_ang": 1.624, "bond_order": 0.79, "charge": -0.93, "hydrogen_bonds_accepted": 0, "angle_from_the_leaving_atom": 89}, {"atoms": "Si2–O4", "group": "OH", "length_ang": 1.656, "bond_order": 0.71, "charge": -0.9, "hydrogen_bonds_accepted": 0, "angle_from_the_leaving_atom": 78}, {"atoms": "Si2–F10", "group": "F", "length_ang": 1.658, "bond_order": 0.56, "charge": -0.62, "hydrogen_bonds_accepted": 0, "angle_from_the_leaving_atom": 174}]}, {"point": "the products' complex", "molecules": "SiH₃O₃F + SiH₂NF₃ + 3 H₂O", "free_energy_at_25_C_kJ_per_mol": {"ωB97M-V": -31.0, "PBE0-D3(BJ)": -25.5, "r²SCAN-D4": -34.0, "LC-ωPBE-D3(BJ)": -22.8, "ωB97M-V in C-PCM": -28.5}, "energy_without_thermal_terms_by_ωB97M-V_kJ_per_mol": -86.8, "centre": "Si2", "centre's_charge": 1.99, "centre's_neighbours": [{"atoms": "Si2–N5", "group": "NH₂(Si), which leaves", "length_ang": 4.171, "bond_order": 0, "charge": -1.05, "hydrogen_bonds_accepted": 1}, {"atoms": "Si2–O1", "group": "OH", "length_ang": 1.618, "bond_order": 0.79, "charge": -0.94, "hydrogen_bonds_accepted": 0}, {"atoms": "Si2–O3", "group": "OH", "length_ang": 1.617, "bond_order": 0.79, "charge": -0.94, "hydrogen_bonds_accepted": 0}, {"atoms": "Si2–O4", "group": "OH", "length_ang": 1.624, "bond_order": 0.76, "charge": -0.92, "hydrogen_bonds_accepted": 0}, {"atoms": "Si2–F10", "group": "F", "length_ang": 1.62, "bond_order": 0.6, "charge": -0.6, "hydrogen_bonds_accepted": 0}]}], "barrier": {"at_25_C_kJ_per_mol": {"ωB97M-V": 56.6, "PBE0-D3(BJ)": 58.4, "r²SCAN-D4": 48.8, "LC-ωPBE-D3(BJ)": 59.4, "ωB97M-V in C-PCM": 66.9}, "range_over_the_methods_kJ_per_mol": 18.1, "that_range_as_percent_of_ωB97M-V's_barrier": 32, "by_ωB97M-V_it_runs": "from the separate reactants to saddle 1", "its_parts_by_ωB97M-V_kJ_per_mol": {"energy_in_a_vacuum": -6.4, "the_continuum": -6.1, "zero_point_energy": 12.7, "thermal_enthalpy": -3.7, "minus_T_times_entropy": 60.0}, "the_same_rise_by_the_structures'_B3LYP-D4_kJ_per_mol": 60.3}, "rates": [{"celsius": 25, "barrier_by_ωB97M-V_kJ_per_mol": 56.6, "log10_of_the_rate_per_second_with_1_mol_per_L_of_etchant": {"ωB97M-V": 2.9, "PBE0-D3(BJ)": 2.6, "r²SCAN-D4": 4.2, "LC-ωPBE-D3(BJ)": 2.4, "ωB97M-V in C-PCM": 1.1}, "log10_of_the_dilute_rate_constant_from_the_separate_reactants_by_ωB97M-V_L_per_mol_s": 2.9}, {"celsius": 80, "barrier_by_ωB97M-V_kJ_per_mol": 68.1, "log10_of_the_rate_per_second_with_1_mol_per_L_of_etchant": {"ωB97M-V": 2.8, "PBE0-D3(BJ)": 2.5, "r²SCAN-D4": 3.9, "LC-ωPBE-D3(BJ)": 2.4, "ωB97M-V in C-PCM": 1.3}}], "another_path": {"mechanism": "associative: the centre takes a new group, and the bond breaks afterwards", "points": ["the reactants' complex", {"point": "saddle 4", "what": "Between the two ends of its descents, Si2–F10 forms, H18 moves from F10 to O12, H22 moves from O12 to O13 and H24 moves from O13 to O4.", "unstable_mode_per_cm": "178i", "that_mode_mostly_changes": ["Si2–F10", "F10–H18"], "free_energy_at_25_C_kJ_per_mol": {"ωB97M-V": 57.2, "PBE0-D3(BJ)": 59.4, "r²SCAN-D4": 50.9, "LC-ωPBE-D3(BJ)": 59.7, "ωB97M-V in C-PCM": 64.9}, "energy_without_thermal_terms_by_ωB97M-V_kJ_per_mol": 0.3, "centre": "Si2", "centre's_charge": 1.88, "centre's_neighbours": [{"atoms": "Si2–N5", "group": "NH(Si), which leaves", "length_ang": 1.777, "bond_order": 0.63, "charge": -1.23, "hydrogen_bonds_accepted": 0}, {"atoms": "Si2–O1", "group": "OH", "length_ang": 1.656, "bond_order": 0.74, "charge": -0.91, "hydrogen_bonds_accepted": 0, "angle_from_the_leaving_atom": 98}, {"atoms": "Si2–O3", "group": "OH", "length_ang": 1.657, "bond_order": 0.72, "charge": -0.91, "hydrogen_bonds_accepted": 0, "angle_from_the_leaving_atom": 93}, {"atoms": "Si2–O4", "group": "OH", "length_ang": 1.66, "bond_order": 0.7, "charge": -0.9, "hydrogen_bonds_accepted": 1, "angle_from_the_leaving_atom": 102}, {"atoms": "Si2–F10", "group": "F", "length_ang": 2.116, "bond_order": 0.25, "charge": -0.61, "hydrogen_bonds_accepted": 1, "angle_from_the_leaving_atom": 174}], "other_changing_bonds": [{"atoms": "F10–H18", "length_ang": 1.308, "bond_order": 0.27}, {"atoms": "O12–H18", "length_ang": 1.083, "bond_order": 0.55}, {"atoms": "O12–H22", "length_ang": 1.044, "bond_order": 0.62}, {"atoms": "O13–H22", "length_ang": 1.491, "bond_order": 0.21}], "other_imaginary_modes_counted_as_real_per_cm": ["12i"]}, {"point": "intermediate 3", "what": "an adduct", "molecules": "Si₂H₅NO₃F₄ + 3 H₂O", "free_energy_at_25_C_kJ_per_mol": {"ωB97M-V": 4.9, "PBE0-D3(BJ)": 10.4, "r²SCAN-D4": 3.5, "LC-ωPBE-D3(BJ)": 8.9, "ωB97M-V in C-PCM": 9.0}, "energy_without_thermal_terms_by_ωB97M-V_kJ_per_mol": -60.9, "centre": "Si2", "centre's_charge": 1.91, "centre's_neighbours": [{"atoms": "Si2–N5", "group": "NH(Si), which leaves", "length_ang": 1.745, "bond_order": 0.69, "charge": -1.22, "hydrogen_bonds_accepted": 0}, {"atoms": "Si2–O1", "group": "OH", "length_ang": 1.674, "bond_order": 0.69, "charge": -0.89, "hydrogen_bonds_accepted": 1, "angle_from_the_leaving_atom": 119}, {"atoms": "Si2–O3", "group": "OH", "length_ang": 1.663, "bond_order": 0.72, "charge": -0.92, "hydrogen_bonds_accepted": 0, "angle_from_the_leaving_atom": 121}, {"atoms": "Si2–O4", "group": "OH₂", "length_ang": 1.895, "bond_order": 0.38, "charge": -0.72, "hydrogen_bonds_accepted": 0, "angle_from_the_leaving_atom": 86}, {"atoms": "Si2–F10", "group": "F", "length_ang": 1.698, "bond_order": 0.52, "charge": -0.64, "hydrogen_bonds_accepted": 0, "angle_from_the_leaving_atom": 93}]}, {"point": "saddle 5", "what": "Between the two ends of its descents, H22 moves from O4 to O12.", "unstable_mode_per_cm": "492i", "that_mode_mostly_changes": ["O4–H22", "O12–H22"], "free_energy_at_25_C_kJ_per_mol": {"ωB97M-V": 12.9, "PBE0-D3(BJ)": 14.0, "r²SCAN-D4": 5.2, "LC-ωPBE-D3(BJ)": 14.5, "ωB97M-V in C-PCM": 20.9}, "energy_without_thermal_terms_by_ωB97M-V_kJ_per_mol": -49.6, "note": "By ωB97M-V, with the thermal terms, it lies under a neighbouring minimum, and so is no barrier from that side.", "centre": "Si2", "centre's_charge": 1.89, "centre's_neighbours": [{"atoms": "Si2–N5", "group": "NH(Si), which leaves", "length_ang": 1.75, "bond_order": 0.68, "charge": -1.22, "hydrogen_bonds_accepted": 0}, {"atoms": "Si2–O1", "group": "OH", "length_ang": 1.686, "bond_order": 0.67, "charge": -0.89, "hydrogen_bonds_accepted": 1, "angle_from_the_leaving_atom": 119}, {"atoms": "Si2–O3", "group": "OH", "length_ang": 1.668, "bond_order": 0.72, "charge": -0.92, "hydrogen_bonds_accepted": 0, "angle_from_the_leaving_atom": 124}, {"atoms": "Si2–O4", "group": "OH", "length_ang": 1.799, "bond_order": 0.48, "charge": -0.79, "hydrogen_bonds_accepted": 1, "angle_from_the_leaving_atom": 90}, {"atoms": "Si2–F10", "group": "F", "length_ang": 1.747, "bond_order": 0.46, "charge": -0.64, "hydrogen_bonds_accepted": 0, "angle_from_the_leaving_atom": 87}], "other_changing_bonds": [{"atoms": "O4–H22", "length_ang": 1.227, "bond_order": 0.4}, {"atoms": "O12–H22", "length_ang": 1.188, "bond_order": 0.44}]}, "intermediate 1", "saddle 2", "intermediate 2", "saddle 3", "the products' complex"], "barrier_at_25_C_kJ_per_mol": {"ωB97M-V": 57.2, "PBE0-D3(BJ)": 59.4, "r²SCAN-D4": 50.9, "LC-ωPBE-D3(BJ)": 59.7, "ωB97M-V in C-PCM": 64.9}}, "net_reaction": {"about": "That bond's reaction with the neutral reagent, between separate molecules in the continuum with no explicit water, each at 1 mol/L but for water, which is pure. Against eight measured equilibria, ωB97M-V's net reactions are 28 kJ/mol (109%) too favourable for the four in which HF replaces a borate's OH, and 6 (47%) off on average for the rest. Against the NBS tables (Wagman et al., J. Phys. Chem. Ref. Data 11, Suppl. 2, 1982), ωB97M-V in SMD hydrates a lone HF 14 kJ/mol (43%) too weakly, and a water 4 kJ/mol (16%) too strongly, which by itself makes the side with HF too high.", "smiles": "F + O[Si](O)(O)N[Si](F)(F)F >> N[Si](F)(F)F + O[Si](O)(O)F", "free_energy_at_25_C_kJ_per_mol": {"ωB97M-V": -78.7, "PBE0-D3(BJ)": -75.7, "r²SCAN-D4": -83.1, "LC-ωPBE-D3(BJ)": -75.3, "CCSD(T)": -79.1, "ωB97M-V in C-PCM": -79.3}, "energy_without_thermal_terms_by_ωB97M-V_kJ_per_mol": -66.1}, "other_saddles_or_held_points": {"about": "These are the structures' own B3LYP-D4 energies, with no thermal terms, above the reactants' complex. None is on the paths above.", "list": [{"between": ["the reactants' complex", "a side reaction's product"], "is_a_saddle": true, "energy_kJ_per_mol": 38.7, "changing_bonds_ang": ["O–Si 3.04", "Si–F 2.30"]}, {"between": ["the products' complex", "intermediate 1"], "is_a_saddle": true, "energy_kJ_per_mol": 42.5, "changing_bonds_ang": ["Si–N 1.95", "N–H 1.39", "O–H 1.15"]}, {"between": ["intermediate 3", "intermediate 2"], "is_a_saddle": true, "energy_kJ_per_mol": 50.4, "changing_bonds_ang": ["O–H 1.57", "N–H 1.69", "O–H 1.23", "O–H 1.19", "O–H 1.03"]}]}, "starts_in_the_search": 8842, "series": ["Si(OH)₃ bound to N, in which what changes is the group that leaves", "Si(OH)₃–NHSiF₃ with each etchant"], "structures_ang": {"the separate cluster": ["O -2.214 -0.856 0.028", "Si -0.691 -0.526 0.511", "O -0.773 -0.375 2.138", "O 0.440 -1.610 0.039", "N -0.177 0.887 -0.328", "Si 1.222 1.124 -1.213", "F 1.352 0.213 -2.513", "F 2.561 0.841 -0.400", "F 1.304 2.630 -1.719", "H -2.801 -1.369 0.605", "H 0.039 -0.198 2.639", "H 0.555 -2.449 0.509", "H -0.816 1.686 -0.296"], "the reactants' complex": ["O -0.433 -0.554 -1.545", "Si 0.430 0.575 -0.767", "O 1.523 0.023 0.302", "O -0.677 1.580 -0.063", "N 1.405 1.422 -1.915", "Si 3.048 1.713 -1.859", "F 3.526 2.522 -0.572", "F 3.957 0.404 -1.858", "F 3.505 2.569 -3.120", "F 0.697 -0.881 2.623", "O -1.441 -2.740 -0.282", "O -1.516 -1.557 2.171", "O -2.830 0.629 1.414", "H -0.823 -1.334 -1.077", "H 1.246 -0.303 1.196", "H -0.346 2.379 0.378", "H 0.921 1.783 -2.742", "H -0.337 -1.200 2.424", "H -2.307 -3.032 -0.611", "H -0.858 -3.512 -0.379", "H -1.500 -2.068 1.322", "H -2.047 -0.734 1.961", "H -2.116 1.048 0.881", "H -3.031 1.265 2.118"], "saddle 1": ["O 0.673 -0.936 1.208", "Si 0.651 0.705 0.931", "O 1.667 1.611 1.860", "O 0.185 1.293 -0.555", "N -0.902 1.051 1.690", "Si -2.224 1.751 0.976", "F -2.845 0.975 -0.276", "F -3.428 1.861 2.022", "F -2.015 3.239 0.430", "F 2.454 0.248 -0.137", "O -0.439 -0.976 -2.217", "O -1.278 -2.428 -0.080", "O 2.057 -1.171 -2.061", "H 1.501 -1.374 0.960", "H 2.603 1.521 1.622", "H 0.903 1.499 -1.171", "H -1.031 0.719 2.647", "H 2.279 -0.566 -1.216", "H -0.502 -0.092 -1.800", "H -0.826 -1.578 -1.527", "H -0.654 -1.932 0.499", "H -2.162 -2.176 0.227", "H 2.332 -2.084 -1.863", "H 1.002 -1.161 -2.168"], "intermediate 1": ["O 0.599 -0.410 -2.122", "Si -0.401 -1.247 -1.044", "O -0.710 -2.858 -1.373", "O 0.967 -1.682 -0.017", "N -1.132 -0.373 0.290", "Si -2.533 0.520 0.180", "F -2.812 1.222 1.595", "F -2.534 1.735 -0.858", "F -3.888 -0.271 -0.120", "F -1.814 -0.759 -1.986", "O 0.545 1.033 2.912", "O 2.209 0.156 1.100", "O 2.171 1.561 -1.062", "H 0.119 -0.047 -2.882", "H -1.457 -2.998 -1.973", "H 2.256 0.830 0.335", "H -0.658 -0.376 1.193", "H 1.580 -2.322 -0.407", "H -0.010 1.765 2.595", "H 0.970 1.372 3.717", "H 1.592 0.536 1.808", "H 1.699 -0.671 0.658", "H 1.653 2.380 -1.016", "H 1.588 0.905 -1.524"], "saddle 2": ["O 1.232 -0.562 0.901", "Si 1.306 0.821 -0.050", "O 1.391 2.318 0.696", "O 1.162 0.692 -1.722", "N -0.611 0.953 0.032", "Si -1.320 1.561 1.444", "F -1.480 3.144 1.487", "F -0.563 1.125 2.770", "F -2.807 1.009 1.624", "F 3.022 0.712 -0.151", "O -0.267 -1.392 -2.850", "O -0.613 -2.520 1.306", "O -1.717 -1.216 -0.677", "H 2.104 -0.929 1.109", "H 2.291 2.626 0.880", "H 2.018 0.683 -2.177", "H -0.898 1.537 -0.764", "H 0.078 -1.811 1.284", "H 0.308 -0.659 -2.522", "H 0.318 -2.163 -2.923", "H -1.411 -1.864 0.032", "H -1.094 -2.387 2.138", "H -1.230 -1.446 -1.530", "H -1.220 -0.231 -0.338"], "intermediate 2": ["O 2.226 0.127 -0.360", "Si 1.366 0.841 0.878", "O 0.508 -0.116 1.881", "O 1.000 2.458 0.767", "N -0.241 0.783 -0.603", "Si -1.515 1.887 -0.278", "F -1.259 3.310 -0.920", "F -1.837 2.054 1.262", "F -2.875 1.358 -0.914", "F 2.667 1.022 1.907", "O -1.822 -1.383 1.421", "O 1.519 -2.368 -1.386", "O -1.144 -1.950 -1.158", "H 3.176 0.043 -0.178", "H -0.372 -0.516 1.667", "H 1.502 3.045 1.354", "H 0.260 1.051 -1.459", "H 1.805 -1.502 -1.015", "H -1.756 -1.675 0.483", "H -2.682 -0.943 1.501", "H -0.201 -2.224 -1.300", "H 1.866 -3.032 -0.771", "H -1.604 -2.087 -1.999", "H -0.585 -0.183 -0.779"], "saddle 3": ["O 2.231 0.126 -0.324", "Si 1.406 0.844 0.928", "O 0.513 -0.105 1.899", "O 1.026 2.448 0.781", "N -0.272 0.784 -0.635", "Si -1.536 1.882 -0.300", "F -1.268 3.312 -0.924", "F -1.845 2.046 1.245", "F -2.914 1.379 -0.923", "F 2.695 1.019 1.957", "O -1.800 -1.370 1.415", "O 1.510 -2.349 -1.396", "O -1.163 -1.989 -1.160", "H 3.186 0.041 -0.171", "H -0.364 -0.503 1.666", "H 1.523 3.053 1.353", "H 0.257 1.059 -1.469", "H 1.794 -1.491 -1.006", "H -1.746 -1.673 0.479", "H -2.662 -0.935 1.503", "H -0.213 -2.237 -1.307", "H 1.868 -3.026 -0.801", "H -1.622 -2.133 -2.001", "H -0.603 -0.183 -0.809"], "the products' complex": ["O 1.367 0.073 -2.234", "Si -0.011 -0.708 -1.907", "O 0.216 -2.292 -1.673", "O -0.852 -0.092 -0.661", "N 0.368 1.340 1.706", "Si 0.317 -0.302 2.025", "F 0.936 -0.528 3.480", "F 1.221 -1.202 1.073", "F -1.107 -1.022 2.070", "F -0.891 -0.538 -3.256", "O -1.431 2.502 -0.454", "O 2.463 1.609 -0.347", "O -1.297 -3.460 0.210", "H 0.578 1.957 2.493", "H -0.358 -2.755 -1.003", "H -1.137 0.859 -0.691", "H -0.283 1.787 1.054", "H 3.307 1.271 -0.010", "H -2.365 2.761 -0.401", "H -1.041 3.084 -1.125", "H -2.163 -3.757 -0.111", "H 1.849 1.569 0.420", "H -1.499 -2.768 0.862", "H 1.809 0.613 -1.520"], "saddle 4": ["O 0.724 -1.729 -0.875", "Si 0.816 -0.318 -0.012", "O 2.161 0.099 0.861", "O -0.650 0.295 0.468", "N 1.232 0.756 -1.365", "Si 2.443 1.882 -1.415", "F 2.405 2.994 -0.265", "F 3.941 1.325 -1.340", "F 2.394 2.705 -2.787", "F 0.538 -1.615 1.636", "O -1.276 2.762 -0.484", "O -1.533 -2.722 2.082", "O -2.898 -1.153 0.663", "H 0.501 -2.510 -0.349", "H 2.223 -0.302 1.740", "H -0.869 1.185 0.088", "H 0.656 0.680 -2.204", "H -0.572 -2.255 1.899", "H -2.226 2.957 -0.439", "H -1.052 2.848 -1.425", "H -1.505 -3.632 1.738", "H -2.197 -2.175 1.491", "H -3.147 -1.509 -0.205", "H -2.110 -0.566 0.499"], "intermediate 3": ["O 1.462 0.269 -1.498", "Si 1.510 0.253 0.175", "O 2.153 -1.060 0.968", "O -0.109 -0.729 0.123", "N 0.608 1.466 1.046", "Si -0.999 1.414 1.490", "F -2.079 1.375 0.315", "F -1.347 2.759 2.287", "F -1.434 0.247 2.490", "F 2.947 1.155 0.248", "O -0.376 -2.942 1.498", "O -0.669 1.332 -2.922", "O -1.561 -1.065 -1.999", "H -1.191 -2.931 2.025", "H 3.065 -0.932 1.266", "H -0.178 -1.574 0.670", "H 1.125 2.300 1.323", "H 2.235 0.698 -1.897", "H 0.338 -3.042 2.149", "H -2.499 -1.098 -1.753", "H 0.128 1.072 -2.405", "H -1.430 -0.185 -2.433", "H -0.653 -0.867 -0.726", "H -1.047 2.084 -2.441"], "saddle 5": ["O 0.565 -0.350 -2.090", "Si -0.437 -1.193 -1.028", "O -0.663 -2.822 -1.309", "O 0.966 -1.592 0.025", "N -1.174 -0.330 0.304", "Si -2.614 0.503 0.209", "F -2.904 1.209 1.617", "F -2.676 1.700 -0.848", "F -3.931 -0.356 -0.069", "F -1.845 -0.775 -1.975", "O 0.345 1.072 2.888", "O 2.151 0.193 1.137", "O 2.126 1.668 -1.052", "H 0.096 0.010 -2.857", "H -1.399 -3.021 -1.905", "H 2.242 0.868 0.399", "H -0.691 -0.295 1.201", "H 1.593 -2.234 -0.343", "H 0.700 1.320 3.757", "H -0.124 1.864 2.577", "H 1.515 0.575 1.808", "H 1.586 -0.706 0.604", "H 2.967 1.723 -1.531", "H 1.604 0.969 -1.518"]}, "run_times": ["search by a learned potential (OrbMol-v2) plus a model of solvation (24 atoms): 769 s on 32 vCPUs (AMD EPYC).", "convergence of saddles, with the descents to their ends, by B3LYP-D4 in C-PCM water, in PySCF, 7 runs (24 atoms): 435 to 1,172 s each on 8 vCPUs (AMD EPYC, Intel Xeon).", "relaxation of the lowest candidates by B3LYP-D4 in C-PCM water, in PySCF, 6 runs (24 atoms): 45 to 889 s each on 8 vCPUs (AMD EPYC).", "vibrations by B3LYP-D4 in C-PCM water, in PySCF, 11 runs (13 to 24 atoms): 171 to 1,045 s each on 16 vCPUs (AMD EPYC, Intel Xeon).", "def2-TZVPD single points in PySCF, in four functionals in SMD water, and in ωB97M-V also in C-PCM and a vacuum, 17 runs (2 to 24 atoms): 11 to 1,225 s each on 4 vCPUs (AMD EPYC, Intel Xeon).", "search by a learned potential (OrbMol-v2) plus a model of solvation, 2 runs (11 to 13 atoms): 114 to 238 s each on 16 vCPUs (AMD EPYC).", "relaxation of the lowest candidates by B3LYP-D4 in C-PCM water, in PySCF, 5 runs (2 to 13 atoms): 12 to 199 s each on 4 vCPUs (AMD EPYC).", "vibrations by B3LYP-D4 in C-PCM water, in PySCF, 4 runs (2 to 11 atoms): 7 to 113 s each on 4 vCPUs (AMD EPYC).", "search by a learned potential (OrbMol-v2) plus a model of solvation, 3 runs (2 to 8 atoms): 11 to 142 s each on 4 vCPUs (AMD EPYC)."]}